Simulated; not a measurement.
{"formula": "LuC2", "space_group": "I4/mmm", "property": "relaxed structure and formation energy", "method": {"name": "r²SCAN", "program": "dft", "known_error": "On alloys and other crystals with few anions or none in our tests, it missed measured formation enthalpies by 0.05 eV per atom and volumes by 1.5% on average. Its competing phases and elements may have used any of our builds. Put on one zero, their energies agreed within 0.13 meV per atom in nine of ten, but about one magnetic run in fifty ended in another state."}, "notes": ["A learned potential took the relaxation's first steps, and DFT finished it. No distortion of lower symmetry was looked for, except any that an order of spins or orbitals brings, so the crystal may be unstable against one.", "The hull is built from a list of measured and predicted phases of these elements, in the same method. Most of those were relaxed by a learned potential and then loosely by DFT, which in a few left the potential's cell as it was.", "The states at the Fermi level are averaged over about 0.1 eV.", "The formation energy is relative to hcp Lu (ferromagnetic in r²SCAN, unlike the real metal; the moments lower that metal by about 25 meV per Lu atom) and graphite."], "caution": "Some of these results are doubtful; see the notes after them.", "structure": {"cell": {"a": 3.557, "c": 6.021}, "sites": [["Lu", "2a", 0, 0, 0], ["C", "4e", 0, 0, 0.3922]], "relaxed_in": "r²SCAN", "before_relaxation": {"source": "a calculated one from the Materials Project", "space_group": "I4/mmm", "cell": {"a": 3.566, "c": 6.058}, "sites": [["Lu", "2a", 0, 0, 0], ["C", "4e", 0, 0, 0.3921]]}}, "values": {"formation_energy_eV_per_atom": -0.312, "energy_above_hull_meV_per_atom": 102, "cohesive_energy_eV_per_atom": 6.83, "band_gap_eV": 0.0, "states_at_fermi_level_per_eV_per_atom": 0.22, "unenhanced_sommerfeld_coefficient_mJ_per_K2_per_mol_of_atoms": 0.52, "density_g_per_cm3": 8.67, "volume_Å3_per_atom": 12.7, "magnetic_order": "none", "dimensions_of_bonding": 3, "is_polar": false, "nearest_neighbours_Å": {"C–C": 1.3, "Lu–C": 2.36}, "neighbours": {"Lu": "10 C (2 at 2.36 and 8 at 2.60 Å) and 4 Lu at 3.56 Å", "C": "1 C at 1.30 Å and 5 Lu (1 at 2.36 and 4 at 2.60 Å)"}, "lowest_mixture_of_other_formulas": [{"formula": "Lu4C7", "space_group": "P2_1/c", "share_of_atoms": 0.917, "formation_energy_eV_per_atom": -0.452, "structure_is_from": "the Materials Project"}, {"formula": "C", "share_of_atoms": 0.083}], "energy_above_that_mixture_meV_per_atom": 102}, "measured": ["Measured: band gap 0 eV (a metal, no gap).", "Measured: density 8.728 g/cm³ (X-ray).", "Measured: formation enthalpy -117 kJ/mol (298 K)."], "notes_on_the_results": {"notes": ["Through its 10 C, Lu shares faces with 4 Lu, and edges with 12 Lu.", "Learned potentials relaxed some other structures of this formula and put them higher, and DFT didn't calculate them, so one may still be lower. The nearest is in space group Immm, and is estimated to lie about 40 meV per atom higher.", "The relaxed crystal is itself among the listed phases, one from the Materials Project, and the Materials Project or the COD lists a sample in its space group.", "No lower state came from starting with parallel spins."]}, "run_times": {"relaxation_and_ground_state": ["r²SCAN single point, 4 runs (3 atoms): from 4 s (245 k-points, spin-polarised) to 7 s (800 k-points, spin-polarised, light settings) on 4 vCPUs (AMD EPYC), summing to 22 s.", "r²SCAN relaxation (3 atoms, 972 k-points, 5 steps): 8 s on 4 vCPUs (AMD EPYC).", "r²SCAN relaxation (3 atoms, 5,488 k-points, 6 steps): 9 s on 16 vCPUs (AMD EPYC).", "r²SCAN single point with band energies (3 atoms, 1,152 k-points, bands at 463 k-points): 11 s on 4 vCPUs (AMD EPYC).", "Together these used 5.1 vCPU-minutes."]}}